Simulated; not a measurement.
{"formula": "TcPt3", "space_group": "I4/mmm", "property": "plasma frequency and Fermi velocity", "method": {"name": "r²SCAN", "program": "The DFT code and BoltzTraP2 26.3.1", "known_error": "In our tests on 28 metals, its plasma frequencies missed the measured ones by 13% in the median and were mostly too high, most of all in the magnets Fe and FeSn, at 1.7 and 2.6 times the measured."}, "notes": ["BoltzTraP2 interpolated the bands from 3727 irreducible k-points. The sums over the Fermi surface are at 300 K, without spin–orbit coupling, averaged over magnetic domains. The plasma frequency is Drude's, unscreened. All electrons are taken to have one mean free path λ, which isn't calculated. Correlations that make electrons heavier are left out.", "These are the figures of the magnetic order that is given, and can change much with that order."], "caution": "The crystal's structure or ground state is in some doubt; see the notes after the results.", "values": {"plasma_frequency_eV": 3.59, "rms_fermi_velocity_1e5_m_per_s": 3.61, "resistivity_times_mean_free_path_1e-16_ohm_m2": 14.9, "lowest_plasma_frequency_eV": 2.75, "highest_plasma_frequency_eV": 3.94, "resistivity_times_mean_free_path_along_best_axis_1e-16_ohm_m2": 12.5, "resistivity_times_mean_free_path_along_worst_axis_1e-16_ohm_m2": 23.5}, "structure": {"cell": {"a": 3.893, "c": 7.913}, "sites": [["Tc", "2a", 0, 0, 0], ["Pt", "2b", 0, 0, 0.5], ["Pt", "4d", 0, 0.5, 0.25]], "relaxed_in": "r²SCAN", "starting_structure": "a calculated one from the Materials Project"}, "ground_state": {"method": "r²SCAN", "program": "dft", "energy_above_hull_meV_per_atom": 54, "magnetic_order": "antiferromagnetic"}, "notes_on_the_results": {"notes": ["The plasma frequency is 3.94 eV in the ab plane and 2.75 along c, with a root mean square of 3.59. On their own k-mesh, these sums have 0.57 states per eV and atom at the Fermi level.", "The resistivity times λ is 12.5 × 10⁻¹⁶ Ω m² in the ab plane and 23.5 along c, with a harmonic mean of 14.9.", "The remaining notes are on the crystal's structure and ground state.", "The crystal lies 54 meV per atom above another structure of this formula, one from Alexandria in space group P4/mmm.", "Only some starts reach its moments, and DFT often gives such a metal moments that the real one lacks, so this one's may not be real."]}, "run_times": {"this_property": ["r²SCAN single point with band energies, 13 runs (8 atoms, 1,728 k-points, spin-polarised): from 38 s (bands at 320 k-points) to 88 s (bands at 621 k-points) on 16 vCPUs, summing to 13 min.", "BoltzTraP2, band interpolation and Boltzmann transport, 3 runs (8 atoms, 14 bands): from 5 s (163 irreducible k-points) to 16 s (1,363 irreducible k-points) on 4 vCPUs (AMD EPYC), summing to 26 s.", "BoltzTraP2, band interpolation and Boltzmann transport (8 atoms, 14 bands, 3,727 irreducible k-points): 39 s on 32 vCPUs (AMD EPYC).", "Together these used 3.9 vCPU-hours."]}}